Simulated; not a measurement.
{"material": "amorphous SiO₂/largely crystalline HfO₂ with an oxide layer of 75% Rb and 25% Y", "family": "dipole layers between amorphous silica and largely crystalline hafnia", "design": {"dopant": "Rb", "codopant": "Y", "share": 25}, "added_cations_1e14_per_cm2": {"Rb": 5.44, "Y": 1.81}, "method": "Learned potentials made this structure. NEP89 quenched the two films, and PET-MAD relaxed them, and then, with every mass set to 25 u, melted the middle of the stack at 5000 K, held it at 3200 K for 4.5 ps, cooled it to 1400 K in 9 ps and then to 100 K, and relaxed it. r²SCAN at 500 eV (PAW, Γ point, dipole correction) then relaxed it for up to 12 steps, towards 0.12 eV/Å. Atoms tagged 0 stayed where the potentials put them, and those tagged 2 moved as one body. The undoped stacks' and crystalline oxides' values were calculated beforehand in the DFT code, with the same PAW files. A threshold shift is the vacuum step of a blank, which is the same stack with a layer of HfO₂, less this stack's.", "check_against_measurements": "This method missed its check: for six elements, differences between mean shifts were 0.32 V off, where 0.25 was allowed and predicting no change gives 0.44. That supports a large change's direction, and not its size. The other quantities are unchecked. No measured shift was compared for Rb. Measured with Y alone, in other stacks: −0.14 V for 0.1 nm of its oxide, and −0.22 V for 0.7 nm (Zheng et al., IEEE Transactions on Electron Devices, 2022).", "limits": "There is no silicon channel, gate metal or fixed charge, and the layer was put at the interface by hand. The potentials have no explicit long-range electrostatics. PET-MAD's energies favour large dipoles more than r²SCAN's do, so it probably exaggerates differences between layers. The slab's free faces can set its gap. The melt's height is fixed by an assumed volume for each oxide, which the added thickness mostly repeats.", "note": "This is one small glass. Its step scatters from glass to glass by 0.6 to 1.2 V, depending on the layer, so only the mean of many is a prediction. A state's shares are as the DFT code divides it among the atoms, and another division would give other shares.", "zero_of_the_shifts": "The blank only adds HfO₂ to HfO₂, which should shift nothing, yet its vacuum step lies 0.26 ± 0.05 V from that of the stack with no layer, for an unknown cause. So the zero of these shifts is unsure by about that much, and those from the blank were mostly more negative than the measured ones.", "threshold_shift_of_all_cells_V": {"mean": -1.668, "standard_error": 0.107, "cells": 122, "mean_from_the_stack_with_no_layer": -1.406}, "r2SCAN": {"vacuum_step_hafnia_less_silica_eV": 1.003, "slab_gap_eV": 2.949, "highest_filled_state_shares": {"Si": 0.0, "O": 0.95, "Hf": 0.05, "Rb": 0.0, "Y": 0.0}, "lowest_empty_state_shares": {"Si": 0.21, "O": 0.61, "Hf": 0.01, "Rb": 0.13, "Y": 0.03}, "threshold_shift_V": -2.547, "largest_force_left_eV_per_angstrom": 0.086, "dopants": {"Rb": {"effective_coordination_number": 6.19, "oxygen_bond_angstrom": 2.93, "share_of_its_oxygens_on_Si": 0.67, "share_of_its_oxygens_on_Hf": 0.47}, "Y": {"effective_coordination_number": 4.75, "oxygen_bond_angstrom": 2.18, "share_of_its_oxygens_on_Si": 0.67, "share_of_its_oxygens_on_Hf": 0.67}}, "Si_O_Si_bridges": 43, "oxygens_on_one_Si": 11, "O_O_bonds": 0}, "structure_from_the_learned_potentials": {"cell_angstrom": [10.5, 10.5, 29.0], "elements": "Si O Si Si Si O O O O Si O O Si O O O O O Si O O Si O O Si Si O Si O Si O O O O Si O O Si O Si O O O Si Si O Si Si Si O Si O O O Si O O O O O O O O Si O O O O O Si O O Hf O Hf O O O O O O Hf O O O Hf Hf O Hf O O Hf Hf Hf O O Hf O Hf O O Hf Hf Hf O Hf O O O Hf O O Hf Hf Hf O O O O O O Hf O O Hf O O O O O O O O O O Hf O O Hf Hf O O O O O Rb Rb Y O O Y Rb O Rb O O Rb Rb", "tags": "00001001110001000001110011011001110110111000011011000011100110111100100022121212221221212222211121112112212222112212212112211122222111111211111111111111111111", "positions_angstrom": [[8.664, 9.329, 6.09], [10.185, 8.838, 6.029], [7.684, 6.596, 5.943], [7.259, 2.282, 8.369], [6.584, 6.872, 10.974], [2.057, 10.131, 6.011], [5.978, 1.662, 7.575], [5.885, 3.664, 13.312], [0.714, 0.246, 15.319], [2.876, 2.441, 8.922], [9.453, 3.037, 5.096], [3.985, 9.291, 7.486], [4.941, 5.082, 6.116], [9.74, 1.008, 11.742], [10.035, 4.465, 7.345], [1.264, 8.725, 8.075], [8.048, 9.364, 7.61], [1.68, 3.224, 8.142], [7.469, 8.053, 8.409], [2.743, 5.671, 16.684], [3.524, 7.072, 9.169], [9.897, 2.652, 11.95], [6.226, 5.941, 5.6], [8.746, 0.332, 5.48], [5.399, 4.496, 9.055], [2.489, 6.217, 10.172], [8.416, 2.32, 7.254], [9.482, 1.033, 10.012], [4.275, 3.303, 9.164], [5.539, 1.998, 6.029], [4.389, 0.881, 5.759], [2.222, 7.403, 11.254], [1.719, 9.767, 10.422], [7.872, 1.254, 9.51], [3.386, 0.126, 6.8], [2.464, 2.264, 10.492], [1.016, 5.45, 9.699], [2.026, 5.938, 5.964], [7.552, 6.178, 12.068], [1.623, 0.077, 16.586], [6.836, 3.718, 8.935], [6.88, 1.986, 5.106], [7.811, 8.13, 5.342], [4.512, 8.522, 8.787], [0.859, 4.606, 8.259], [9.667, 2.826, 10.326], [2.398, 3.42, 11.643], [1.22, 8.806, 6.453], [4.377, 3.717, 13.926], [5.797, 5.624, 10.152], [9.922, 4.499, 5.716], [8.8, 5.603, 5.321], [1.813, 5.718, 7.564], [5.887, 7.891, 8.269], [2.901, 8.925, 11.15], [2.959, 4.877, 11.07], [2.728, 1.292, 16.899], [4.932, 5.23, 7.72], [3.539, 5.602, 5.498], [0.282, 0.908, 8.896], [0.878, 3.354, 12.261], [0.9, 5.006, 5.2], [4.231, 9.306, 10.179], [0.62, 9.812, 9.232], [7.608, 7.768, 10.0], [5.481, 7.631, 11.847], [4.967, 3.49, 5.805], [1.839, 7.519, 5.71], [9.645, 9.695, 9.954], [8.409, 1.913, 5.682], [7.998, 6.759, 7.557], [3.024, 1.074, 8.044], [6.282, 5.265, 22.378], [7.394, 3.515, 22.088], [5.274, 0.039, 19.639], [10.115, 0.012, 21.89], [3.824, 9.16, 19.245], [7.725, 1.766, 23.902], [6.519, 3.436, 18.241], [4.916, 1.762, 23.854], [10.114, 3.508, 21.886], [3.618, 0.012, 23.477], [3.352, 2.953, 12.892], [2.146, 0.011, 22.085], [7.396, 0.017, 22.088], [4.986, 1.375, 16.253], [1.031, 1.762, 22.367], [3.018, 6.772, 19.289], [1.032, 8.762, 22.37], [2.474, 8.763, 23.899], [2.473, 1.765, 23.893], [8.87, 3.512, 23.475], [1.032, 5.261, 22.368], [5.164, 3.385, 19.737], [6.661, 5.165, 15.346], [0.611, 7.029, 18.131], [6.283, 8.766, 22.376], [2.399, 9.11, 16.612], [2.08, 8.466, 18.655], [5.775, 0.311, 17.716], [4.866, 0.015, 21.894], [4.959, 7.112, 19.713], [7.566, 3.453, 14.73], [8.87, 0.014, 23.477], [7.727, 5.263, 23.904], [4.635, 5.661, 16.254], [10.168, 1.763, 23.846], [4.917, 5.264, 23.852], [2.144, 7.012, 22.086], [6.28, 1.765, 22.377], [4.561, 0.118, 14.894], [8.775, 3.478, 16.36], [3.619, 7.011, 23.478], [3.616, 3.512, 23.477], [2.108, 2.138, 18.769], [10.113, 7.011, 21.886], [4.916, 8.762, 23.849], [5.386, 6.538, 17.844], [2.473, 5.262, 23.898], [0.915, 10.494, 18.107], [0.987, 1.511, 20.247], [8.872, 7.012, 23.478], [7.726, 8.768, 23.903], [8.985, 1.575, 18.938], [8.509, 3.477, 18.323], [0.822, 5.49, 20.248], [4.865, 7.013, 21.893], [10.168, 5.26, 23.843], [4.865, 3.512, 21.894], [2.145, 3.514, 22.081], [10.168, 8.758, 23.846], [9.082, 8.801, 19.273], [5.772, 5.293, 20.266], [3.295, 3.911, 18.946], [0.938, 8.808, 20.244], [10.001, 0.045, 19.759], [8.804, 5.39, 18.993], [7.394, 7.016, 22.093], [1.789, 5.266, 18.459], [9.875, 6.902, 19.771], [3.964, 5.273, 14.052], [6.259, 1.746, 20.319], [6.152, 8.716, 20.217], [0.824, 3.531, 18.03], [3.098, 9.377, 12.657], [8.886, 5.283, 9.972], [10.447, 9.171, 12.784], [3.547, 8.842, 14.706], [3.905, 1.58, 19.48], [6.723, 1.814, 15.316], [5.889, 6.171, 13.489], [8.529, 0.188, 16.56], [8.938, 3.163, 13.163], [1.065, 3.327, 15.221], [4.324, 3.269, 15.506], [4.995, 7.357, 15.182], [7.876, 7.136, 16.989], [5.51, 0.74, 12.151]]}, "structure_after_r2SCAN": {"cell_angstrom": [10.5, 10.5, 29.0], "elements": "Si O Si Si Si O O O O Si O O Si O O O O O Si O O Si O O Si Si O Si O Si O O O O Si O O Si O Si O O O Si Si O Si Si Si O Si O O O Si O O O O O O O O Si O O O O O Si O O Hf O Hf O O O O O O Hf O O O Hf Hf O Hf O O Hf Hf Hf O O Hf O Hf O O Hf Hf Hf O Hf O O O Hf O O Hf Hf Hf O O O O O O Hf O O Hf O O O O O O O O O O Hf O O Hf Hf O O O O O Rb Rb Y O O Y Rb O Rb O O Rb Rb", "tags": "00001001110001000001110011011001110110111000011011000011100110111100100022121212221221212222211121112112212222112212212112211122222111111211111111111111111111", "positions_angstrom": [[8.664, 9.329, 6.09], [10.185, 8.838, 6.029], [7.684, 6.596, 5.943], [7.259, 2.282, 8.369], [6.619, 6.892, 10.968], [2.057, 10.131, 6.011], [5.978, 1.662, 7.575], [5.962, 3.585, 13.191], [0.748, 0.227, 15.197], [2.89, 2.445, 8.909], [9.453, 3.037, 5.096], [3.985, 9.291, 7.486], [4.941, 5.082, 6.116], [9.799, 1.024, 11.663], [10.035, 4.465, 7.345], [1.264, 8.725, 8.075], [8.048, 9.364, 7.61], [1.68, 3.224, 8.142], [7.469, 8.053, 8.409], [2.88, 5.65, 16.524], [3.528, 7.077, 9.142], [9.956, 2.665, 11.851], [6.226, 5.941, 5.6], [8.746, 0.332, 5.48], [5.409, 4.505, 9.06], [2.5, 6.218, 10.153], [8.416, 2.32, 7.254], [9.504, 1.028, 9.96], [4.293, 3.299, 9.135], [5.539, 1.998, 6.029], [4.389, 0.881, 5.759], [2.235, 7.402, 11.231], [1.733, 9.77, 10.399], [7.879, 1.254, 9.495], [3.386, 0.126, 6.8], [2.49, 2.238, 10.464], [1.016, 5.462, 9.688], [2.026, 5.938, 5.964], [7.632, 6.196, 12.008], [1.721, 0.013, 16.412], [6.844, 3.726, 8.913], [6.88, 1.986, 5.106], [7.811, 8.13, 5.342], [4.512, 8.522, 8.787], [0.859, 4.606, 8.259], [9.722, 2.824, 10.222], [2.451, 3.408, 11.601], [1.22, 8.806, 6.453], [4.471, 3.65, 13.838], [5.822, 5.639, 10.141], [9.922, 4.499, 5.716], [8.8, 5.603, 5.321], [1.813, 5.718, 7.564], [5.887, 7.891, 8.269], [2.909, 8.931, 11.139], [2.997, 4.862, 11.003], [2.856, 1.204, 16.681], [4.932, 5.23, 7.72], [3.539, 5.602, 5.498], [0.282, 0.879, 8.826], [0.921, 3.379, 12.174], [0.9, 5.006, 5.2], [4.243, 9.308, 10.171], [0.624, 9.805, 9.224], [7.624, 7.794, 9.988], [5.523, 7.632, 11.854], [4.967, 3.49, 5.805], [1.839, 7.519, 5.71], [9.65, 9.691, 9.931], [8.409, 1.913, 5.682], [7.998, 6.759, 7.557], [3.024, 1.074, 8.044], [6.456, 5.197, 22.205], [7.567, 3.447, 21.914], [5.434, -0.04, 19.485], [10.289, -0.055, 21.717], [3.984, 9.094, 19.042], [7.898, 1.698, 23.728], [6.693, 3.381, 18.063], [5.089, 1.695, 23.68], [10.288, 3.44, 21.712], [3.791, -0.056, 23.303], [3.4, 2.908, 12.827], [2.319, -0.056, 21.911], [7.569, -0.051, 21.915], [5.099, 1.247, 16.15], [1.204, 1.694, 22.194], [3.168, 6.714, 19.12], [1.206, 8.694, 22.196], [2.647, 8.695, 23.726], [2.646, 1.697, 23.72], [9.043, 3.444, 23.301], [1.206, 5.193, 22.195], [5.325, 3.325, 19.569], [6.796, 5.047, 15.255], [0.77, 6.96, 17.961], [6.456, 8.699, 22.203], [2.478, 9.036, 16.405], [2.231, 8.397, 18.478], [5.962, 0.189, 17.55], [5.04, -0.053, 21.72], [5.096, 7.05, 19.582], [7.669, 3.349, 14.643], [9.043, -0.053, 23.303], [7.9, 5.196, 23.73], [4.779, 5.527, 16.197], [10.341, 1.695, 23.673], [5.09, 5.196, 23.679], [2.318, 6.944, 21.912], [6.453, 1.698, 22.204], [4.728, -0.033, 14.794], [8.929, 3.345, 16.202], [3.792, 6.944, 23.304], [3.789, 3.444, 23.303], [2.262, 2.058, 18.578], [10.286, 6.943, 21.713], [5.09, 8.694, 23.676], [5.535, 6.444, 17.723], [2.646, 5.194, 23.725], [1.067, 10.445, 17.941], [1.18, 1.434, 20.069], [9.046, 6.945, 23.304], [7.9, 8.701, 23.73], [9.164, 1.525, 18.791], [8.689, 3.412, 18.173], [0.983, 5.43, 20.074], [5.038, 6.945, 21.72], [10.341, 5.193, 23.67], [5.038, 3.445, 21.721], [2.318, 3.446, 21.908], [10.342, 8.69, 23.672], [9.246, 8.748, 19.089], [5.932, 5.226, 20.094], [3.459, 3.847, 18.75], [1.105, 8.748, 20.062], [10.167, -0.021, 19.614], [8.979, 5.335, 18.803], [7.568, 6.948, 21.92], [1.942, 5.198, 18.314], [10.038, 6.85, 19.609], [4.059, 5.203, 13.954], [6.407, 1.678, 20.138], [6.312, 8.644, 20.04], [0.968, 3.46, 17.865], [3.103, 9.38, 12.637], [8.896, 5.28, 9.971], [10.558, 9.265, 12.885], [3.713, 8.687, 14.617], [4.093, 1.513, 19.196], [6.811, 1.703, 15.167], [6.008, 6.066, 13.456], [8.644, 0.125, 16.472], [8.982, 3.182, 13.028], [1.174, 3.269, 15.109], [4.449, 3.179, 15.406], [5.178, 7.241, 15.115], [7.963, 7.144, 16.886], [5.616, 0.635, 12.186]]}, "run_times": ["melt and quench of 2 cells with the learned potential PET-MAD, 64 runs (158 atoms): 3,027 to 5,849 s each on 4 vCPUs (AMD EPYC).", "r²SCAN relaxation, 123 runs (158 atoms): 144 to 1,060 s each on 16 vCPUs (AMD EPYC, Intel Xeon).", "HSE06 single point, 4 runs (158 atoms): 428 to 952 s each on 16 vCPUs (AMD EPYC, Intel Xeon)."]}